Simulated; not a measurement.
{"formula": "C20H22Cl2CuN2O2", "space_group": "P-1", "property": "electric field gradients and quadrupole couplings", "method": {"name": "r²SCAN+rVV10", "program": "dft", "known_error": "In our tests on 74 crystals, none a known magnet or with a U, 83 quadrupole couplings lay typically 10% from the measured ones, but small ones can be far off, and in four salts with nearly degenerate d orbitals Fe's Mössbauer splittings were mostly 1.6 to 3 times too large."}, "notes": ["The gradients are for atoms at rest. Vzz is the tensor's principal value of largest size. A coupling is the size of eQVzz/h, for the isotope's tabulated quadrupole moment Q (Stone, IAEA, INDC(NDS)-0833, 2021). A site's number counts its element's sites in the structure's order.", "The gradients are those of the magnetic state, whose order, uneven filling of the orbitals or slight distortion can give a site a gradient or an asymmetry that the structure's symmetry forbids. Where it makes a site's atoms differ, the largest is given. An NQR line leaves out the hyperfine field of that order, which would split it.", "Our tests had no ²H, and no ¹⁴N in a molecule. Where water or a CH₃, NH₃ or NH₄ group turns, a measured coupling is an average, and can be far smaller.", "The remaining notes are on the crystal's structure and ground state.", "r²SCAN binds monovalent Cu in oxides too weakly against divalent Cu and the metal, by about 0.1 eV for each Cu atom in our test against measurement. So it makes Cu₂O unstable against CuO and Cu, though the real one is stable.", "Without a U, the gap in r²SCAN+rVV10 of a compound with moments on an open d shell can be several times too narrow.", "r²SCAN+rVV10 can choose the wrong magnetic order, or give one to a crystal that really has none."], "caution": "Some of these results are doubtful; see the notes after them.", "structure": {"cell": {"a": 7.01, "b": 8.431, "c": 8.95, "alpha": 63.59, "beta": 81.7, "gamma": 73.41}, "sites": [["N", "2i", 0.2285, 0.8391, 0.1546], ["H", "2i", 0.0091, 0.5355, 0.6146], ["H", "2i", 0.1049, 0.5316, 0.8702], ["H", "2i", 0.2459, 0.6201, 0.1045], ["H", "2i", 0.3359, 0.9103, 0.5336], ["H", "2i", 0.3595, 0.4883, 0.4023], ["H", "2i", 0.377, 0.7665, 0.3658], ["H", "2i", 0.4046, 0.2037, 0.982], ["H", "2i", 0.4181, 0.8309, 0.8769], ["H", "2i", 0.4117, 0.3852, 0.0282], ["H", "2i", 0.4161, 0.4422, 0.6781], ["H", "2i", 0.4795, 0.5995, 0.729], ["Cu", "1a", 0, 0, 0], ["C", "2i", 0.0111, 0.6547, 0.7807], ["C", "2i", 0.0436, 0.3433, 0.3622], ["C", "2i", 0.0541, 0.1897, 0.1846], ["C", "2i", 0.168, 0.1855, 0.4754], ["C", "2i", 0.1822, 0.0312, 0.3016], ["C", "2i", 0.2382, 0.032, 0.4457], ["C", "2i", 0.2667, 0.8699, 0.2745], ["C", "2i", 0.3505, 0.6727, 0.1377], ["C", "2i", 0.4593, 0.5227, 0.2933], ["C", "2i", 0.4963, 0.7326, 0.9917], ["O", "2i", 0.0005, 0.8014, 0.9518], ["Cl", "2i", 0.2314, 0.183, 0.6583]], "relaxed_in": "r²SCAN+rVV10", "starting_structure": "a measured one from the Crystallography Open Database"}, "values": {"sites": {"N": {"Vzz_1e21_V_per_m2": -4.62, "asymmetry": 0.2, "isotope": "14N", "quadrupole_coupling_size_MHz": 2.28, "highest_NQR_line_MHz": 1.83}, "H1": {"Vzz_1e21_V_per_m2": 2.85, "asymmetry": 0.06, "isotope": "2H", "quadrupole_coupling_size_MHz": 0.197, "highest_NQR_line_MHz": 0.151}, "H2": {"Vzz_1e21_V_per_m2": 2.89, "asymmetry": 0.07, "isotope": "2H", "quadrupole_coupling_size_MHz": 0.2, "highest_NQR_line_MHz": 0.153}, "H3": {"Vzz_1e21_V_per_m2": 2.63, "asymmetry": 0.05, "isotope": "2H", "quadrupole_coupling_size_MHz": 0.182, "highest_NQR_line_MHz": 0.139}, "H4": {"Vzz_1e21_V_per_m2": 2.87, "asymmetry": 0.08, "isotope": "2H", "quadrupole_coupling_size_MHz": 0.198, "highest_NQR_line_MHz": 0.152}, "H5": {"Vzz_1e21_V_per_m2": 2.8, "asymmetry": 0.02, "isotope": "2H", "quadrupole_coupling_size_MHz": 0.193, "highest_NQR_line_MHz": 0.146}, "H6": {"Vzz_1e21_V_per_m2": 2.68, "asymmetry": 0.09, "isotope": "2H", "quadrupole_coupling_size_MHz": 0.185, "highest_NQR_line_MHz": 0.143}, "H7": {"Vzz_1e21_V_per_m2": 2.74, "asymmetry": 0.04, "isotope": "2H", "quadrupole_coupling_size_MHz": 0.19, "highest_NQR_line_MHz": 0.144}, "H8": {"Vzz_1e21_V_per_m2": 2.8, "asymmetry": 0.02, "isotope": "2H", "quadrupole_coupling_size_MHz": 0.194, "highest_NQR_line_MHz": 0.146}, "H9": {"Vzz_1e21_V_per_m2": 2.81, "asymmetry": 0.02, "isotope": "2H", "quadrupole_coupling_size_MHz": 0.194, "highest_NQR_line_MHz": 0.147}, "H10": {"Vzz_1e21_V_per_m2": 2.77, "asymmetry": 0.02, "isotope": "2H", "quadrupole_coupling_size_MHz": 0.192, "highest_NQR_line_MHz": 0.144}, "H11": {"Vzz_1e21_V_per_m2": 2.81, "asymmetry": 0.03, "isotope": "2H", "quadrupole_coupling_size_MHz": 0.194, "highest_NQR_line_MHz": 0.147}, "Cu": {"Vzz_1e21_V_per_m2": -3.37, "asymmetry": 0.95, "Vzz_axis": "at 85° to its shortest bond (to O)", "isotope": "63Cu", "quadrupole_coupling_size_MHz": 17.9, "highest_NQR_line_MHz": 10.2}, "C1": {"Vzz_1e21_V_per_m2": 2.08, "asymmetry": 0.17}, "C2": {"Vzz_1e21_V_per_m2": 2.84, "asymmetry": 0.27}, "C3": {"Vzz_1e21_V_per_m2": -2.85, "asymmetry": 0.93}, "C4": {"Vzz_1e21_V_per_m2": 3.75, "asymmetry": 0.65}, "C5": {"Vzz_1e21_V_per_m2": 1.29, "asymmetry": 0.46}, "C6": {"Vzz_1e21_V_per_m2": 2.58, "asymmetry": 0.08}, "C7": {"Vzz_1e21_V_per_m2": 3.67, "asymmetry": 0.25}, "C8": {"Vzz_1e21_V_per_m2": 2.96, "asymmetry": 0.53}, "C9": {"Vzz_1e21_V_per_m2": 0.41, "asymmetry": 0.2}, "C10": {"Vzz_1e21_V_per_m2": 0.74, "asymmetry": 0.4}, "O": {"Vzz_1e21_V_per_m2": 12.4, "asymmetry": 0.64, "isotope": "17O", "quadrupole_coupling_size_MHz": 7.68, "highest_NQR_line_MHz": 2.16}, "Cl": {"Vzz_1e21_V_per_m2": 34.1, "asymmetry": 0.08, "isotope": "35Cl", "quadrupole_coupling_size_MHz": 67.4, "highest_NQR_line_MHz": 33.7}}}, "ground_state": {"method": "r²SCAN+rVV10", "program": "dft", "energy_above_hull_meV_per_atom": 227, "magnetic_order": "ferromagnetic", "kind_of_order_is_decided_in_this_method": false}, "notes_on_the_results": {"notes": ["By Löwdin's projections, Cu's d orbitals hold 9.33 electrons, and dxy + dx²−y² − (dxz + dyz)/2 − dz² is −0.51, with z along the axis of Vzz. These counts move charge from anions to cations, so they compare only between sites with like neighbours, and to about 0.03 electron. A positive imbalance makes Vzz more positive, but uneven p orbitals, which aren't counted, often outweigh it.", "Where the asymmetry is near 1, Vzz's sign and axis say little.", "The remaining notes are on the crystal's structure and ground state.", "Its volume ends 7% smaller than in the measured structure from which it began. The calculation leaves out thermal and zero-point expansion.", "The magnetic order is undecided, since the lowest states are too close to rank with confidence. The spins lie 7.0 Å or more apart and hardly couple, so they would be paramagnetic at all but the lowest temperatures.", "The gap depends on the order: in r²SCAN+rVV10 and on the same k-points, another state, with opposed spins and no net moment, has a gap that is 0.07 eV wider."]}, "run_times": {"this_property": ["r²SCAN+rVV10 single point with electric field gradients (49 atoms, 96 k-points, spin-polarised): 2.4 min on 16 vCPUs (Intel Xeon).", "r²SCAN+rVV10 single point (49 atoms, 96 k-points, spin-polarised): 76 s on 16 vCPUs (AMD EPYC).", "Together these used 58 vCPU-minutes."]}}